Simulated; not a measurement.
{"formula": "YOF", "space_group": "P4/nmm", "property": "spin–orbit splittings at the band edges", "method": {"name": "r²SCAN with spin–orbit coupling", "program": "dft", "known_error": "In our tests on 11 semiconductors with no atom heavier than tellurium, r²SCAN's split-off energies were typically 5% under the measured ones (in Carrier and Wei, arXiv:cond-mat/0403409), while its gaps are usually too narrow, and its spin splittings have had only one test against measurement (Sakano et al., arXiv:1205.3005)."}, "notes": ["The bands, and so the gap, were made self-consistent with spin–orbit coupling, with no atom moved.", "The crystal has an inversion, which with time reversal keeps every level twofold, so no band's spins are split.", "Coordinates of k are in the reciprocal axes of the conventional cell.", "The remaining notes are on the crystal's structure and ground state.", "A crystal with this formula and space group has been made, but this one began from another, predicted structure, and needn't have the same arrangement of atoms.", "The gap in r²SCAN is typically 20 to 30% too narrow, by our tests."], "values": {"r²SCAN_gap_without_the_coupling_eV": 5.46, "r²SCAN_gap_with_the_coupling_eV": 5.46, "valence_top_at": "near k = (0.25, 0.25, 0.5)", "conduction_bottom_at": "Γ", "valence_spin_splitting_meV": 0, "valence_spin_splitting_coefficient_α_eV_Å": 0, "conduction_spin_splitting_meV": 0, "conduction_spin_splitting_coefficient_α_eV_Å": 0}, "measured": ["Measured on YOF (R-3m): band gap 7.2 eV (powder)."], "structure": {"origin_choice": 2, "cell": {"a": 3.866, "c": 5.495}, "sites": [["Y", "2c", 0.25, 0.25, 0.1971], ["O", "2a", 0.75, 0.25, 0], ["F", "2c", 0.25, 0.25, 0.5988]], "relaxed_in": "r²SCAN", "starting_structure": "a guess, made by putting other elements into a known structure and scaling its cell"}, "ground_state": {"method": "r²SCAN", "program": "dft", "energy_above_hull_meV_per_atom": 114, "magnetic_order": "none"}, "notes_on_the_results": {"notes": ["Without the coupling, neither edge is a threefold level that lies clear of the other bands, so no split-off energy is given.", "The remaining notes are on the crystal's structure and ground state.", "The crystal lies 114 meV per atom above another structure of this formula, a measured one (COD 2106385) in space group R-3m."]}, "run_times": {"this_property": ["r²SCAN+SOC single point with band energies (6 atoms, 108 k-points, with a search for the band edges over many further k-points): 4 s on 16 vCPUs (AMD EPYC)."]}}